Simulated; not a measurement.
{"material": "amorphous B₅₃Si₄₁P₆ oxide", "nominal_atomic_percent": {"B": 19.17, "O": 63.83, "P": 2.17, "Si": 14.83}, "how_its_cells_were_made": "The learned potential PET-MAD-S 1.6 cooled 6 melts of about 100 atoms (starting temperature 4200 to 4500 K) at 110 to 120 K/ps, with its pressure corrected to DFT's, to 45% of their starting temperature, and then to 300 K in a few ps. VASP, in r²SCAN+rVV10 without spin, then relaxed each glass's atoms and volume at 0 K. Springs kept the hot anions from pairing. So fast a quench leaves more disorder than a real glass has, and the composition may really crystallise or unmix.", "caution": "Some of these results are doubtful; see the notes after them.", "cell": "Number 1 of 6. One cell's values scatter about the glass's.", "atoms_in_the_cell": {"B": 20, "O": 65, "P": 2, "Si": 15}, "structure": {"method": "A learned potential's quench, last relaxed in r²SCAN+rVV10 by our DFT code.", "cubic_cell_side_angstrom": 11.349, "positions_angstrom": {"B": [[0.95, 8.69, 2.29], [7.45, 8.49, 1.15], [2.79, 1.11, 7.96], [11.09, 6.05, 7.06], [8.26, 3.26, 0.92], [4.25, 6.84, 7.15], [9.54, 2.28, 2.79], [7.22, 11.16, 7.14], [9.86, 7.8, 5.87], [9.21, 3.45, 4.89], [6.67, 9.26, 3.45], [2.57, 10.17, 9.05], [5.69, 9.38, 8.02], [4.63, 5.47, 9.31], [1.21, 1.84, 6.14], [5.72, 1.42, 4.65], [10.06, 8.32, 1.18], [10.74, 4.96, 9.34], [0.5, 8.2, 4.66], [8.79, 3.56, 9.97]], "O": [[4.8, 8.85, 8.67], [5.62, 6.18, 1.41], [8.38, 3.76, 5.92], [9.67, 4.13, 9.11], [10.42, 7.29, 0.35], [3.32, 5.46, 2.33], [2.48, 0.81, 1.63], [3.39, 2.31, 8.18], [10.99, 8.94, 1.96], [5.0, 6.44, 4.07], [10.54, 1.38, 2.96], [1.02, 8.67, 5.84], [1.93, 3.39, 1.52], [6.62, 9.9, 7.28], [4.1, 4.32, 9.81], [5.49, 2.1, 9.79], [3.05, 7.37, 6.85], [6.12, 2.4, 5.48], [8.13, 11.3, 6.15], [11.27, 5.11, 10.59], [10.14, 10.65, 4.55], [8.74, 2.69, 3.84], [1.9, 0.96, 6.93], [1.62, 7.19, 10.83], [7.38, 6.94, 4.81], [6.59, 8.75, 2.2], [5.19, 0.3, 5.23], [5.43, 6.25, 10.09], [0.83, 5.78, 1.59], [3.49, 9.77, 5.82], [5.88, 1.51, 3.29], [6.85, 7.99, 0.03], [6.88, 0.77, 8.01], [10.05, 6.91, 6.89], [1.43, 4.56, 3.86], [8.16, 2.39, 9.6], [4.46, 2.55, 1.38], [2.53, 9.71, 10.34], [2.94, 2.17, 10.73], [10.48, 3.89, 4.85], [1.37, 3.19, 6.16], [5.57, 4.16, 3.08], [1.28, 8.26, 3.54], [0.0, 5.57, 8.3], [0.17, 1.31, 5.42], [4.36, 5.82, 8.03], [9.36, 2.77, 1.55], [8.78, 8.77, 1.25], [2.74, 1.69, 4.0], [1.97, 8.9, 1.41], [9.02, 8.85, 6.1], [7.79, 9.87, 3.92], [3.08, 0.08, 8.82], [6.58, 3.43, 7.8], [6.03, 4.98, 5.78], [10.57, 7.74, 4.68], [4.09, 7.97, 0.19], [1.14, 11.14, 3.46], [0.58, 5.7, 6.04], [7.01, 2.9, 1.28], [5.52, 9.25, 4.19], [5.37, 7.23, 6.38], [3.55, 10.72, 3.33], [8.5, 4.08, 11.19], [2.02, 9.45, 8.04]], "P": [[2.5, 0.51, 3.16], [6.07, 6.44, 5.23]], "Si": [[1.86, 4.79, 2.34], [11.14, 0.47, 4.13], [8.75, 10.13, 5.17], [6.8, 3.63, 6.22], [6.78, 2.16, 8.81], [5.76, 2.77, 2.28], [4.44, 10.32, 4.66], [2.94, 2.27, 0.99], [5.46, 7.13, 0.09], [2.56, 8.44, 11.33], [0.39, 6.35, 0.14], [4.88, 5.57, 2.69], [3.99, 2.72, 9.63], [2.42, 8.83, 6.62], [0.64, 4.31, 5.23]]}}, "density": {"method": "The volume that VASP's r²SCAN+rVV10 gave after the learned potential's quench.", "known_error": "It was 4% from the measured density (root mean square) in 45 oxide glasses and dense films.", "caution": "Some of these results are doubtful; see the notes after them.", "g_per_cm3": 1.98, "notes_on_the_results": {"caution": ["In this cell, 8.8% of the volume lies over 2.2 Å from any atom, where another cell of this glass has 2%. Such holes can put the density, the conductivity and the dielectric constants far under a dense film's."]}}, "thermal_conductivity": {"method": "Calculated by the harmonic theory of Allen and Feldman, in r²SCAN+rVV10 without spin, by our plane-wave PAW DFT code. That relaxed the cell's atoms again at its volume, to 0.003 eV/Å, and found its force constants by perturbation theory, at 500 eV and Γ. They were interpolated to 4×4×4 wavevectors, with the long-ranged forces of the Born charges. A mode's diffusivity sums its couplings to the others by the heat flux, and we gave that sum's delta function a Gaussian's standard deviation of 1.7 meV, which is four spacings of the lower half of the modes. The modes have Bose–Einstein statistics, and the structure is frozen at every temperature. Anharmonicity, the long free paths of sound waves, any electrons' heat and a film's interfaces are left out.", "known_error": "It usually reads low, and it failed its check on films. For about 55 bulk oxide glasses at room temperature, it gave a median 0.8 of the measured value, and 0.65 to 1.1 for eight in ten. About a quarter of those were measured as diffusivities, which we multiplied by our own heat capacities. For 19 oxide and nitride films the median was 0.8 too, but that range was 0.5 to 1.6, and it predicted the changes between one laboratory's films no better than assuming none. In–Zn and In–Ga–Zn oxides read 0.45 to 0.75, and no oxide of Hf or Zr could be checked. Other temperatures are nearly unchecked, and the cold values can be much lower still, as Si₃N₄'s was at 100 K.", "at_300_k_w_per_m_k": 0.682, "along_x_y_and_z_at_300_k_w_per_m_k": [0.706, 0.598, 0.742], "by_temperature_w_per_m_k": {"100 K": 0.338, "150 K": 0.461, "200 K": 0.554, "250 K": 0.625, "300 K": 0.682, "400 K": 0.768, "500 K": 0.828, "600 K": 0.871}}, "dielectric_response": {"method": "Perturbation theory in r²SCAN+rVV10 by our DFT code, on a shifted 2×2×2 mesh, with the ions' part from the harmonic modes at Γ. One soft mode can dominate that part in a cell.", "known_error": "These weren't themselves checked against measurements. In 356 oxide cells both constants were a median 2% above those of a method in VASP, whose static constant erred by about 25% against measured oxides. That one was 1.6 to 1.8 times too high for five of nine films with much La or Zr, and only 0.4 to 0.6 of the four highest measured constants, those of Nb₂O₅, SrTa₂O₆, LaLuO₃ and a bismuth borate.", "electronic_dielectric_constant": 2.11, "static_dielectric_constant": 3.59, "mean_born_charges_e": {"B": 2.28, "O": -1.57, "P": 3.33, "Si": 3.32}}, "notes_on_the_results": {"caution": ["In this cell, as last relaxed in r²SCAN+rVV10 by our DFT code, boron has only two neighbours within 2 Å at 1 of 20 sites. The learned potential's fast quench often leaves such atoms, which a real glass needn't have. In r²SCAN+rVV10, cells with them typically have a harmonic mode at 1,800 to 2,100 cm⁻¹, which cells without them lack."]}, "run_times": ["r²SCAN+rVV10 relaxation, perturbation theory with a field and Allen–Feldman sums in our DFT code (102 atoms): 624 s on 16 vCPUs (AMD EPYC)."]}